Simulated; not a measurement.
{"formula": "CH7N7O4", "space_group": "Pc", "property": "band gap", "method": {"name": "HSE06, without phonons or spin–orbit coupling, but for the values that name the coupling", "program": "dft", "known_error": ""}, "notes": ["Coordinates of k are in the reciprocal axes of the conventional cell."], "caution": "The crystal's structure or ground state is in some doubt; see the notes after the results.", "structure": {"cell": {"a": 3.35, "b": 7.258, "c": 13.778, "beta": 95.1}, "sites": [["C", "2a", 0.0064, 0.0295, -0.0034], ["H", "2a", 0.0626, 0.127, 0.6186], ["H", "2a", 0.0482, 0.3546, 0.8515], ["H", "2a", 0.2102, 0.0639, 0.372], ["H", "2a", 0.266, 0.2166, 0.4701], ["H", "2a", 0.6569, 0.2217, 0.8232], ["H", "2a", 0.7509, 0.2853, 0.9992], ["H", "2a", 0.819, 0.0825, 0.1316], ["O", "2a", 0.295, 0.3511, 0.6727], ["O", "2a", 0.3324, 0.4041, 0.3046], ["O", "2a", 0.5214, 0.4378, 0.5367], ["O", "2a", 0.5667, 0.1432, 0.2585], ["N", "2a", 0.1644, 0.0951, 0.4415], ["N", "2a", 0.4486, 0.4671, 0.6224], ["N", "2a", 0.4752, 0.3072, 0.2438], ["N", "2a", 0.5577, 0.3602, 0.1516], ["N", "2a", 0.9019, 0.1953, 0.9594], ["N", "2a", 0.9346, 0.2265, 0.8599], ["N", "2a", 0.9513, 0.0081, 0.5888]], "relaxed_in": "r²SCAN+rVV10", "starting_structure": "a measured one from the Crystallography Open Database"}, "values": {"band_gap_eV": 3.66, "gap_type": "indirect", "valence_top_at": "zone-boundary point k = (0, 0.5, 0)", "conduction_bottom_at": "zone-boundary point k = (0.5, 0, 0)", "least_direct_gap_eV": 3.74, "least_direct_gap_at": "Γ", "band_gap_with_spin_orbit_eV": 3.66}, "ground_state": {"method": "r²SCAN+rVV10", "program": "dft", "energy_above_hull_meV_per_atom": 481, "band_gap_eV": 2.51, "magnetic_order": "none"}, "notes_on_the_results": {"notes": ["Spin–orbit coupling doesn't change the gap in r²SCAN on this structure, and so is taken not to change HSE06's.", "The remaining notes are on the crystal's structure and ground state.", "Its volume ends 8% smaller and its cell's a ends 7% shorter than in the measured structure from which it began. The calculation leaves out thermal and zero-point expansion."]}, "run_times": {"this_property": ["HSE06 single point with band energies (38 atoms, 36 k-points, bands at 6 k-points): 92 s on 16 vCPUs (Intel Xeon).", "r²SCAN single point (38 atoms, 36 k-points): 27 s on 4 vCPUs (Intel Xeon).", "r²SCAN single point (38 atoms, 120 k-points): 19 s on 16 vCPUs (Intel Xeon).", "r²SCAN single point with band energies, 2 runs (38 atoms, 36 k-points): 17 s (bands at 15 k-points) and 18 s (bands at 57 k-points) on 16 vCPUs (Intel Xeon).", "r²SCAN+SOC single point with band energies (38 atoms, 36 k-points, with a search for the band edges over many further k-points): 3.0 min on 16 vCPUs (Intel Xeon).", "Together these used 89 vCPU-minutes.", "Of these, the runs added for a study of the band edges with spin–orbit coupling (methods run: r²SCAN, r²SCAN+SOC) used 64 vCPU-minutes.", "A calculation may also rest on runs that weren't added for it."]}}